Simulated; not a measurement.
{"formula": "Sc4CoAg3", "space_group": "P4/mmm", "property": "relaxed structure and formation energy", "method": {"name": "r²SCAN", "program": "dft", "known_error": "On magnetic metals in our tests, it missed measured formation enthalpies by 0.08 eV per atom and volumes by 2% on average. Its competing phases and elements may have used any of our builds. Put on one zero, their energies agreed within 0.13 meV per atom in nine of ten, but about one magnetic run in fifty ended in another state."}, "notes": ["A learned potential took the relaxation's first steps, and DFT finished it. No distortion of lower symmetry was looked for, except any that an order of spins or orbitals brings, so the crystal may be unstable against one.", "The hull is built from a list of measured and predicted phases of these elements, in the same method. Most of those were relaxed by a learned potential and then loosely by DFT, which in a few left the potential's cell as it was.", "In our tests the cohesive energies of 22 transition metals missed by 0.4 eV per atom on average, and a compound carries its elements' errors in proportion.", "The states at the Fermi level are averaged over about 0.1 eV.", "A label such as Sc1 counts that element's sites, in the structure's order.", "The formation energy is relative to hcp Sc (ferromagnetic in r²SCAN, unlike the real metal; the moments lower that metal by about 40 meV per Sc atom), ferromagnetic fcc Co (lower in r²SCAN than its usual form) and fcc Ag.", "Our list of phases has no other structure of this formula, so none was compared.", "r²SCAN puts the magnetic metals Cr, Fe and Co too low in energy beside many of their compounds, so one that has been made can seem unstable, most of all where that element is among its competing phases. In our tests, the formation energies of CoSb, Co₂P, Zr₂Co, HfCo₂, FeGe, FeSi and Cr₃Si lay about 0.1 to 0.2 eV per atom above measured ones, but those of Pt's alloys with Cr or Fe (CrPt₃, FePt, FePt₃ and Fe₃Pt) lay about as far below.", "r²SCAN can give a metal moments that are too large, or that the real one lacks, and can choose the wrong order."], "caution": "Some of these results are doubtful; see the notes after them.", "structure": {"cell": {"a": 3.302, "c": 13.83}, "sites": [["Sc", "2g", 0, 0, 0.1086], ["Sc", "2g", 0, 0, 0.3705], ["Co", "1c", 0.5, 0.5, 0], ["Ag", "1d", 0.5, 0.5, 0.5], ["Ag", "2h", 0.5, 0.5, 0.2408]], "relaxed_in": "r²SCAN", "before_relaxation": {"source": "a calculated one from the Alexandria database", "space_group": "P4/mmm", "cell": {"a": 3.304, "c": 13.922}, "sites": [["Sc", "2g", 0, 0, 0.1076], ["Sc", "2g", 0, 0, 0.3701], ["Co", "1c", 0.5, 0.5, 0], ["Ag", "1d", 0.5, 0.5, 0.5], ["Ag", "2h", 0.5, 0.5, 0.2405]]}}, "values": {"formation_energy_eV_per_atom": -0.278, "energy_above_hull_meV_per_atom": 12, "cohesive_energy_eV_per_atom": 3.96, "band_gap_eV": 0.0, "states_at_fermi_level_per_eV_per_atom": 0.66, "unenhanced_sommerfeld_coefficient_mJ_per_K2_per_mol_of_atoms": 1.56, "density_g_per_cm3": 6.19, "volume_Å3_per_atom": 18.85, "magnetic_order": "ferromagnetic", "kind_of_order_is_decided_in_this_method": false, "net_moment_μB_per_formula_unit": 0.68, "dimensions_of_bonding": 3, "is_polar": false, "nearest_neighbours_Å": {"Sc–Co": 2.78, "Sc–Ag": 2.94}, "neighbours": {"Sc1": "4 Co at 2.78 Å, 4 Ag at 2.97 Å and 6 Sc (1 at 3.00, 4 at 3.30 and 1 at 3.62 Å)", "Sc2": "8 Ag at 2.94 Å and 6 Sc (4 at 3.30, 1 at 3.58 and 1 at 3.62 Å)", "Co": "8 Sc at 2.78 Å, 4 Co at 3.30 Å and 2 Ag at 3.33 Å", "Ag1": "8 Sc at 2.94 Å and 4 Ag at 3.30 Å", "Ag2": "8 Sc (4 at 2.94 and 4 at 2.97 Å), 4 Ag at 3.30 Å and 1 Co at 3.33 Å"}, "lowest_mixture_of_other_formulas": [{"formula": "ScAg", "space_group": "Pm-3m", "share_of_atoms": 0.5, "formation_energy_eV_per_atom": -0.266, "structure_is_from": "the Materials Project"}, {"formula": "Sc2CoAg", "space_group": "P4/mmm", "share_of_atoms": 0.5, "formation_energy_eV_per_atom": -0.314, "structure_is_from": "Alexandria"}], "energy_above_that_mixture_meV_per_atom": 12}, "notes_on_the_results": {"notes": ["The magnetic order is undecided, since the lowest states are too close to rank with confidence."]}, "run_times": {"relaxation_and_ground_state": ["The learned potential PET-OMat, first guess at the structure, which DFT may not use (8 atoms): 9 s on 4 vCPUs (AMD EPYC).", "r²SCAN single point, 7 runs: from 11 s (8 atoms, 256 k-points, light settings) to 39 s (8 atoms, 576 k-points, spin-polarised) on 4 vCPUs (AMD EPYC), summing to 2.8 min.", "r²SCAN single point, 5 runs (spin-polarised): from 15 s (16 atoms, 128 k-points, light settings) to 45 s (32 atoms, 64 k-points, light settings) on 16 vCPUs (AMD EPYC), summing to 2.2 min.", "r²SCAN relaxation, 2 runs (8 atoms, spin-polarised): 16 s (256 k-points, 5 steps) and 21 s (576 k-points, 4 steps) on 16 vCPUs (AMD EPYC).", "r²SCAN single point with band energies (8 atoms, 576 k-points, bands at 162 k-points, spin-polarised): 18 s on 16 vCPUs (AMD EPYC).", "Together these used 62 vCPU-minutes."]}}